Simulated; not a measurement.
{"formula": "Rb2VO(P2O7)", "space_group": "P2_12_12_1", "property": "surface energy and band edges", "of": {"face": "(1 1 0)", "termination": "O, with RbO at 0.16 Å beneath it as cut"}, "method": {"name": "r²SCAN+U (U = 1 eV on V) on a slab, with HSE06 for the band edges that are marked so", "program": "dft", "known_error": "Magnets with a gap are untested, and on ten faces of other crystals ionisation energies were on average 0.8 eV too low in r²SCAN and 0.4 eV off in HSE06, and up to 1.7 and 1.1 too low. No slab in those tests had a U."}, "notes": ["The slab was started in the crystal's magnetic order, and no other was tried at the face.", "The band edges are the crystal's own, and leave out the face's states in the gap.", "The moments are sizes, for each element's outermost atoms, however deep those lie. Each is within a sphere whose radius is about 0.4 of its atom's shortest bond, so a change in that bond at the face changes the value by that alone.", "The cut breaks 12.0 Rb–O (2.80 to 3.29 Å) and 2.7 V–O (1.95 to 1.99 Å) bonds per nm², for the two new faces together.", "In the slab's middle, the orbitals that have a U started from the crystal's own filling. Near its faces they went on from a thinner slab's, which had started from that too. The free atoms were slightly shaken. The outer ions' other fillings weren't searched, and one may lie lower.", "The slab is bare and stoichiometric. A learned potential (PET-OMat) chose its cut and starting positions, from which r²SCAN+U relaxed it, with its middle held. A reconstruction may have been missed.", "The remaining notes are on the crystal's structure and ground state.", "r²SCAN+U can choose the wrong magnetic order, or give one to a crystal that really has none.", "A U can give moments to a compound with one d electron that really has none, as it does the metal SrVO₃, and VO₂, whose ions really pair."], "caution": "Some of these results are doubtful; see the notes after them.", "values": {"surface_energy_J_per_m2": 0.45, "ionisation_energy_eV": 5.31, "electron_affinity_eV": 2.64, "ionisation_energy_hse06_eV": 6.38, "electron_affinity_hse06_eV": 2.01, "gap_at_face_eV": 1.25, "filled_surface_states_above_valence_top_eV": 0.24, "empty_surface_states_below_conduction_bottom_eV": 1.18, "tensile_surface_stress_averaged_over_directions_N_per_m": 0.5, "outer_atoms_move_out_from_slab_middle_A": {"O": -0.42}, "moment_within_spheres_of_topmost_atoms_μB": {"V": 0.69}, "their_moment_within_spheres_in_the_crystal_μB": {"V": 0.71}}, "structure": {"cell": {"a": 7.078, "b": 9.113, "c": 12.975}, "sites": [["Rb", "4a", 0.2269, 0.1702, 0.4079], ["Rb", "4a", 0.2285, 0.6085, 0.5912], ["V", "4a", 0.2471, 0.2414, 0.8081], ["P", "4a", 0.0056, 0.0282, 0.6521], ["P", "4a", 0.088, 0.0118, 0.1627], ["O", "4a", 0.0104, 0.6591, 0.3197], ["O", "4a", 0.0289, 0.9248, 0.0712], ["O", "4a", 0.055, 0.5609, 0.9553], ["O", "4a", 0.0542, 0.1694, 0.7123], ["O", "4a", 0.0908, 0.9254, 0.2647], ["O", "4a", 0.1335, 0.4379, 0.7834], ["O", "4a", 0.1765, 0.195, 0.9204], ["O", "4a", 0.1954, 0.9299, 0.6494]], "relaxed_in": "r²SCAN+U (U = 1 eV on V)", "starting_structure": "a measured one from the Crystallography Open Database", "slab": {"atoms": 156, "thickness_A": 16.8, "surface_cell": {"a": 11.54, "b": 12.97, "gamma": 90.0}}}, "ground_state": {"method": "r²SCAN+U", "program": "dft", "energy_above_hull_meV_per_atom": 0, "magnetic_order": "ferromagnetic", "kind_of_order_is_decided_in_this_method": false}, "notes_on_the_results": {"notes": ["Relaxing moves O atoms by up to 1.0 Å, so the values are of a face that has rearranged, and may no longer end as it was cut.", "The surface energy isn't converged with thickness, or else the two slabs' spins or orbitals are in different states: a thinner slab gives 0.5 J/m².", "In HSE06 the crystal and the slab may have their open shells in different states, so its band edges are less sure.", "The remaining notes are on the crystal's structure and ground state.", "The magnetic order is undecided, since the lowest states are too close to rank with confidence."]}, "run_times": {"this_property": ["The learned potential PET-OMat, first guess at the structure, which DFT may not use (52 atoms): 17 s on 4 vCPUs (AMD EPYC).", "The learned potential PET-OMat, screening and relaxations of candidate slabs, 6 runs: from 7 s (at most 96 atoms) to 28 min (at most 200 atoms, 11 faces) on 16 vCPUs (AMD EPYC), summing to 45 min.", "r²SCAN+U relaxation in a fixed cell, 9 runs (spin-polarised): from 63 s (52 atoms, 18 k-points, 7 steps) to 16 min (156 atoms, 4 k-points, cell with vacuum, 8 steps) on 16 vCPUs, summing to 42 min.", "r²SCAN+U single point, 12 runs (spin-polarised): from 30 s (52 atoms, 24 k-points) to 3.3 min (104 atoms, 4 k-points, cell with vacuum) on 16 vCPUs, summing to 16 min.", "r²SCAN+U single point with band energies, 4 runs (spin-polarised): from 25 s (52 atoms, 12 k-points, bands at 1 k-point) to 22 min (156 atoms, 6 k-points, bands at 17 k-points, cell with vacuum) on 16 vCPUs, summing to 31 min.", "HSE06 single point with band energies (52 atoms, 12 k-points, bands at 1 k-point, spin-polarised): 93 s on 32 vCPUs (Intel Xeon).", "HSE06 single point (52 atoms, 4 k-points, spin-polarised, cell with vacuum): 23 min on 16 vCPUs (AMD EPYC).", "HSE06 single point, 2 runs (104 atoms, 2 k-points, spin-polarised, cell with vacuum): 81 to 98 min each on 32 vCPUs (Intel Xeon).", "Together these used 138 vCPU-hours.", "These runs were for 3 cuts of its faces together."]}}